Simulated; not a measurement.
{"formula": "CaFePuO6", "space_group": "P-31c", "property": "relaxed structure and formation energy", "method": {"name": "r²SCAN+U (U = 2.5 eV on Fe and 1 eV on Pu)", "program": "dft", "known_error": "On 18 oxides and halides of Np and Pu in our tests, each left out of the fit of its elements' energies, it missed measured formation enthalpies by 0.04 eV per atom on average, but, partly against estimated enthalpies, it put some halides 0.05 to 0.27 too low."}, "notes": ["A learned potential took the relaxation's first steps, and DFT finished it. No distortion of lower symmetry was looked for, except any that an order of spins or orbitals brings, so the crystal may be unstable against one.", "The values with spin–orbit coupling rest on a further run, with no atom moved and the spins started along c. All the others leave it out.", "The hull is built from a list of measured and predicted phases of these elements, in the same method. Most of those were relaxed by a learned potential and then loosely by DFT, which in a few left the potential's cell as it was.", "The energies of the metals with a U, and of O₂, F₂ and Cl₂, each have a shift that is fitted to measured formation enthalpies.", "The density takes Pu's mass number as 244.", "The formation energy is relative to fcc Ca, Fe's fitted energy, Pu's fitted energy and O₂'s fitted energy.", "Our list of phases has no other structure of this formula, so none was compared.", "The moments on plutonium are the spins alone, without the orbital moment, which opposes the spin and is usually as large or larger. The real moments on plutonium, and their order, may be quite different, or they may vanish.", "Plutonium has no stable isotope, so this crystal is radioactive.", "The formation energy isn't corrected for spin–orbit coupling.", "In our tests on oxides, the gap in r²SCAN with a U missed measured ones by 0.5 eV on average, and was about as often too wide as too narrow.", "With spin–orbit coupling a gap in r²SCAN+U is usually too narrow, so it needn't be nearer the real one than the gap without.", "r²SCAN+U can choose the wrong magnetic order, or give one to a crystal that really has none."], "caution": "Some of these results are doubtful; see the notes after them.", "values": {"formation_energy_eV_per_atom": -2.36, "energy_above_hull_meV_per_atom": 104, "band_gap_eV": 1.66, "gap_is_direct": false, "least_direct_gap_eV": 1.75, "density_g_per_cm3": 5.97, "volume_Å3_per_atom": 13.48, "magnetic_order": "ferromagnetic", "kind_of_order_is_decided_in_this_method": false, "net_moment_μB_per_formula_unit": 6.0, "band_gap_with_spin_orbit_eV": 1.49, "dimensions_of_bonding": 3, "is_polar": false, "nearest_neighbours_Å": {"Pu–O": 2.0, "Fe–O": 2.03, "Ca–O": 2.38}, "neighbours": {"Ca": "6 O at 2.38 Å [CaO₆ octahedron]", "Fe": "6 O at 2.03 Å [FeO₆ octahedron, angles 80 to 94°]", "Pu": "6 O at 2.00 Å [PuO₆ octahedron, angles 82 to 94°]", "O": "1 Pu at 2.00 Å, 1 Fe at 2.03 Å and 1 Ca at 2.38 Å"}, "shortest_distances_of_other_pairs_Å": {"Fe–Pu": 3.06, "Ca–Fe": 3.95, "Ca–Pu": 3.95}, "lowest_mixture_of_other_formulas": [{"formula": "Ca2Pu2O7", "space_group": "P-1", "share_of_atoms": 0.611, "formation_energy_eV_per_atom": -3.259, "structure_is_by_analogy": true}, {"formula": "Fe2O3", "space_group": "R-3c", "share_of_atoms": 0.278, "formation_energy_eV_per_atom": -1.703, "structure_is_from": "the Materials Project"}, {"formula": "O2", "share_of_atoms": 0.111}], "energy_above_that_mixture_meV_per_atom": 104}, "structure": {"cell": {"a": 5.303, "c": 9.963}, "sites": [["Ca", "2b", 0, 0, 0], ["Fe", "2c", "1/3", "2/3", 0.25], ["Pu", "2d", "2/3", "1/3", 0.25], ["O", "12i", 0.0038, 0.3632, 0.6417]], "relaxed_in": "r²SCAN+U (U = 2.5 eV on Fe and 1 eV on Pu)", "before_relaxation": {"source": "a calculated one from the Alexandria database", "space_group": "P-31c", "cell": {"a": 5.344, "c": 10.123}, "sites": [["Ca", "2b", 0, 0, 0], ["Fe", "2c", "1/3", "2/3", 0.25], ["Pu", "2d", "2/3", "1/3", 0.25], ["O", "12i", 0.004, 0.3628, 0.6423]]}}, "notes_on_the_results": {"notes": ["Through its 6 O, Ca shares corners with 6 Fe and 6 Pu. Through its 6 O, Fe shares edges with 3 Pu, and corners with 6 Ca. Through its 6 O, Pu shares edges with 3 Fe, and corners with 6 Ca.", "The magnetic order is undecided, since the lowest states are too close to rank with confidence.", "Occupations of the d and f shells' natural orbitals, out of 1 for each spin, with U = 2.5 eV on Fe and 1 eV on Pu: Fe, majority 1.00 × 2, 0.99 × 3 and minority 0.27 × 2, 0.10 × 2, 0.08; Pu, majority 0.99, 0.51 × 2, 0.50, 0.24 × 2, 0.21 and minority 0.38, 0.35 × 2, 0.19 × 2, 0.18, 0.01. These 5f orbitals are found without spin–orbit coupling, which would mix them, so the real states are combinations of them.", "The electrons with a U may settle in several states, and this is the lowest that a search found in this cell.", "The band gap is indirect, from a point near k = (0.65, −0.31, 0.08) to Γ. Both edges of the gap belong to the majority spin. The least direct gap within one spin lies at a point near k = (0.65, −0.31, 0.11). Here k is in the reciprocal axes of the conventional cell."]}, "run_times": {"relaxation_and_ground_state": ["The learned potential PET-OMat, first guess at the structure, which DFT may not use (18 atoms): 11 s on 4 vCPUs (Intel Xeon).", "r²SCAN+U single point, 19 runs: from 14 s (18 atoms, 32 k-points, light settings) to 6.8 min (18 atoms, 48 k-points, spin-polarised) on 4 vCPUs, summing to 20 min.", "r²SCAN+U single point, 11 runs (spin-polarised): from 10 s (36 atoms, 16 k-points, light settings) to 59 s (18 atoms, 196 k-points) on 16 vCPUs, summing to 5.2 min.", "r²SCAN+U search for the lowest filling of the orbitals, 4 runs (18 atoms, 12 k-points, spin-polarised, light settings): 35 s to 5.2 min each on 4 vCPUs, summing to 7.5 min.", "r²SCAN+U relaxation, 6 runs (18 atoms, spin-polarised): from 27 s (48 k-points, 6 steps) to 19 min (75 k-points, 15 steps) on 16 vCPUs, summing to 31 min.", "r²SCAN+U single point with band energies, 3 runs (18 atoms, 196 k-points, spin-polarised): from 17 s (bands at 53 k-points) to 35 s (bands at 42 k-points) on 16 vCPUs, summing to 77 s.", "r²SCAN+U single point with band energies (18 atoms, 32 k-points, bands at 14 k-points, spin-polarised): 76 s on 4 vCPUs (Intel Xeon).", "r²SCAN+U+SOC single point with band energies, 2 runs (18 atoms, 32 k-points): 84 s (bands at 14 k-points) and 5.8 min (with a search for the band edges over many further k-points) on 16 vCPUs (Intel Xeon).", "Together these used 14 vCPU-hours."]}}